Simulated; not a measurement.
{"formula": "TiS2", "space_group": "Fd-3m", "property": "Bader charges", "method": {"name": "r²SCAN, with Bader's analysis of the density", "program": "our DFT code", "known_error": "In our tests on over 100 crystals, our DFT code's and VASP's mean charges of an element differed by 0.01 e in the median, and by about 0.3 e at most, in perchlorates, where our DFT code's match a calculation with all the electrons."}, "notes": ["A Bader charge is not an oxidation state: in a salt it's usually smaller, and in an alloy it also counts how the atoms share the space.", "Our own script averages the atoms' charges, and gives any maximum of the density on a bond between two like atoms of a non-metal or metalloid to those atoms.", "Electrons between the atoms, as in an electride, count as an atom's unless the density has a maximum there.", "The remaining notes are on the crystal's structure and ground state.", "A real form can lie above another if it is made at high pressure or temperature. DFT can also misrank two forms, as r²SCAN puts rutile above anatase, and hcp Co above bcc."], "caution": "The crystal's structure or ground state is in some doubt; see the notes after the results.", "values": {"mean_charges_e": {"Ti": 1.87, "S": -0.93}, "mean_basin_volumes_Å3": {"Ti": 8.7, "S": 25.2}}, "structure": {"origin_choice": 2, "cell": {"a": 9.813}, "sites": [["Ti", "16c", 0, 0, 0], ["S", "32e", 0.2473, 0.2473, 0.2473]], "relaxed_in": "r²SCAN", "starting_structure": "a calculated one from the Materials Project"}, "ground_state": {"method": "r²SCAN", "program": "our DFT code", "energy_above_hull_meV_per_atom": 17, "magnetic_order": "none"}, "notes_on_the_results": {"notes": ["The remaining notes are on the crystal's structure and ground state.", "The crystal lies 17 meV per atom above another structure of this formula, one from the Materials Project in space group P-3m1.", "The ground state's bands, in r²SCAN, touch or overlap only slightly, and that functional can close a real gap."]}, "run_times": {"this_property": ["Our DFT code, r²SCAN single point with Bader charges (12 atoms, 7×7×7 k-mesh): 7 s on 4 vCPUs (AMD EPYC)."]}}